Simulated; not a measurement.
{"formula": "CdCoSnO4", "space_group": "Imma", "property": "altermagnetism and spin splitting", "method": {"name": "r²SCAN+U (U = 2.3 eV on Co)", "program": "dft", "known_error": "Its classing of a given order agreed with a second analysis for all 137 antiferromagnets in our tests, so it is as sure as the calculated order and structure."}, "notes": ["The values leave out spin–orbit coupling.", "The remaining notes are on the crystal's structure and ground state.", "In our tests on oxides, the gap in r²SCAN with a U missed measured ones by 0.5 eV on average, and was about as often too wide as too narrow.", "r²SCAN+U can choose the wrong magnetic order, or give one to a crystal that really has none."], "structure": {"cell": {"a": 6.206, "b": 6.37, "c": 9.064}, "sites": [["Cd", "4e", 0, 0.25, 0.6405], ["Co", "4c", 0.25, 0.25, 0.25], ["Sn", "4a", 0, 0, 0], ["O", "8h", 0, 0.0301, 0.2243], ["O", "8i", 0.2206, 0.25, 0.0069]], "relaxed_in": "r²SCAN+U (U = 2.3 eV on Co)", "starting_structure": "a calculated one from the Alexandria database"}, "values": {"is_altermagnet": false, "largest_spin_moment_within_a_sphere_μB": 2.62, "best_other_order_less_best_altermagnet_meV_per_magnetic_atom": -3.5}, "ground_state": {"method": "r²SCAN+U", "program": "dft", "energy_above_hull_meV_per_atom": 0, "magnetic_order": "antiferromagnetic"}, "notes_on_the_results": {"notes": ["In the calculated order, spins are opposed in all of the Co–Co pairs at 3.10 Å. The real crystal's pattern can be another.", "It isn't an altermagnet, since a translation takes one spin's atoms to the other's, which makes the two spins' bands the same at every k-point. Of the orders that were searched, the best altermagnet lies 3.5 meV per Co higher. That compares the best order of each sort on the structure and k-points of the search's rougher runs, and so leaves out what each gains by relaxing."]}}